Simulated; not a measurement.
{"formula": "In2Ti2O7", "space_group": "C2/m", "property": "Seebeck coefficient against doping and temperature", "of": {"carriers": "holes"}, "method": {"name": "Boltzmann equation at a constant relaxation time, on HSE06's bands with spin–orbit coupling, as our own script fitted them to its levels and r²SCAN's", "program": "The DFT code and BoltzTraP2 26.3.1"}, "notes": ["BoltzTraP2 interpolated the bands from 449 k-points that symmetry leaves distinct, and misses further points near the edges by about 2 meV.", "Each mass is that of one parabolic band with as many holes and the same conductivity or Seebeck coefficient.", "The values without an axis are for grains of all orientations side by side. In so low a symmetry the axes are the conductivity's principal ones, which are found anew at each doping and temperature.", "While one sign of carrier conducts, the coefficient depends on how the relaxation time changes with energy, and not on its length. The second set of values has scattering in proportion to the density of states, which in doped crystals missed measurements by more, nearly always falling short, and sometimes had the wrong sign.", "Doping only moves the Fermi level in the static crystal's bands, which is crude at 10²¹ per cm³. Phonon drag and polarons are left out, and whether the crystal can be so doped or so heated isn't calculated.", "The remaining notes are on the crystal's structure and ground state.", "In a wide-gap oxide of Ti, V, Nb, Ta, Mo or W, the gap in r²SCAN is typically 0 to 15% below the measured edge of absorption, by our tests."], "caution": "Some of these results are doubtful; see the notes after them.", "values": {"net_doping_per_cm3": [1e+18, 1e+19, 1e+20, 1e+21], "seebeck_coefficient_microvolt_per_K": {"300 K": [762, 564, 367, 177], "600 K": [823, 625, 426, 228], "900 K": [853, 655, 456, 258]}, "seebeck_coefficient_with_scattering_by_density_of_states_microvolt_per_K": {"300 K": [698, 500, 305, 135], "600 K": [799, 601, 403, 212], "900 K": [839, 641, 442, 246]}, "seebeck_coefficient_by_axis_microvolt_per_K": {"best conducting": {"300 K": [775, 577, 379, 186], "600 K": [828, 630, 431, 232], "900 K": [854, 656, 458, 258]}, "second": {"300 K": [757, 559, 362, 174], "600 K": [821, 623, 424, 227], "900 K": [851, 653, 454, 256]}, "third": {"300 K": [743, 545, 348, 161], "600 K": [814, 616, 418, 222], "900 K": [853, 654, 456, 259]}}, "conductivity_over_relaxation_time_1e18_per_ohm_m_s": {"300 K": [0.012, 0.12, 1.2, 12], "600 K": [0.0095, 0.095, 0.95, 9.1], "900 K": [0.0078, 0.078, 0.78, 7.5]}, "conductivity_over_relaxation_time_by_axis_1e18_per_ohm_m_s": {"best conducting": {"300 K": [0.017, 0.17, 1.7, 17], "600 K": [0.014, 0.14, 1.4, 13], "900 K": [0.012, 0.12, 1.2, 11]}, "second": {"300 K": [0.012, 0.12, 1.1, 11], "600 K": [0.0087, 0.087, 0.87, 8.2], "900 K": [0.0071, 0.071, 0.71, 6.8]}, "third": {"300 K": [0.0087, 0.087, 0.86, 7.5], "600 K": [0.006, 0.06, 0.59, 5.5], "900 K": [0.0048, 0.048, 0.48, 4.6]}}, "fermi_level_below_the_valence_band_top_eV": {"300 K": [-0.16, -0.1, -0.04, 0.03], "600 K": [-0.39, -0.27, -0.15, -0.02], "900 K": [-0.63, -0.45, -0.27, -0.08]}, "conductivity_mass_in_electron_masses": {"300 K": [2.3, 2.3, 2.3, 2.4], "600 K": [3.0, 3.0, 3.0, 3.1], "900 K": [3.6, 3.6, 3.6, 3.8]}, "seebeck_mass_in_electron_masses": {"300 K": [8.0, 8.0, 8.0, 7.8], "600 K": [6.4, 6.4, 6.4, 6.1], "900 K": [5.4, 5.4, 5.4, 5.2]}, "highest_power_factor_over_relaxation_time_1e10_W_per_m_K2_s": {"300 K": 36, "600 K": 47, "900 K": 50}, "doping_at_that_power_factor_per_cm3": {"300 K": 1e+21, "600 K": 1e+21, "900 K": 1e+21}, "seebeck_coefficient_at_that_power_factor_microvolt_per_K": {"300 K": 177, "600 K": 228, "900 K": 258}, "gap_of_these_bands_eV": 4.86}, "structure": {"cell": {"a": 6.493, "b": 9.064, "c": 5.208, "beta": 100.72}, "sites": [["In", "4g", 0, 0.3117, 0], ["Ti", "4i", 0.2501, 0, 0.3994], ["O", "2c", 0, 0, 0.5], ["O", "4i", 0.429, 0, 0.7271], ["O", "8j", 0.2322, 0.1699, 0.2062]], "relaxed_in": "r²SCAN", "starting_structure": "a calculated one, made by putting other elements into a structure from the Materials Project or the Crystallography Open Database and relaxing it with the learned potential PET-OMat"}, "ground_state": {"method": "r²SCAN", "program": "dft", "energy_above_hull_meV_per_atom": 33, "magnetic_order": "none"}, "notes_on_the_results": {"notes": ["The bands are r²SCAN's, corrected by a fit to HSE06's own levels at 56 k-points. Near the edges the fit misses a point that is left out of it by about 4 meV, on average.", "The bands have a gap of 4.86 eV, against a gap of 3.80 eV in r²SCAN with spin–orbit coupling.", "Within 0.3 eV of their top, the valence bands have maxima at a point near k = (0.25, 0, 0.42) (2 valleys), at the zone-boundary point k = (0.5, 0.5, 0) (2 valleys), at Γ (one valley, 0.01 eV lower), at the zone-boundary point k = (0, 1, 0) (one valley, 0.03 eV lower) and further off at other points. Here k is in the reciprocal axes of the conventional cell. Valleys with a barrier of under 15 meV between them count as one.", "The highest power factor is sought among the dopings of 10¹⁷ to 10²¹ per cm³ that give the coefficient the carriers' own sign, and leave the Fermi level within 0.5 eV of the gap. At 300, 600 and 900 K it is still rising at one of those limits."], "on_the_method": {"known_error": "In our only tests with gaps over 1 eV in r²SCAN, on three oxides and TiCoSb, whose gaps reach 2.2 eV, it fell short of all 14 measured coefficients, typically by a third."}}, "run_times": {"this_property": ["r²SCAN+SOC single point with band energies, 7 runs (11 atoms, 64 k-points): from 8 s (bands at 11 k-points) to 26 s (bands at 146 k-points) on 16 vCPUs (AMD EPYC), summing to 1.8 min.", "Gaussian-process model of a hybrid's correction to the bands, 3 runs: 3 to 5 s each on 4 vCPUs (AMD EPYC), summing to 12 s.", "HSE06+SOC single point with band energies, 2 runs (11 atoms, 24 k-points, light settings): 99 s (bands at 20 k-points) and 2.2 min (bands at 25 k-points) on 16 vCPUs (AMD EPYC).", "BoltzTraP2, band interpolation and Boltzmann transport (11 atoms, 12 bands, 449 irreducible k-points): 8 s on 4 vCPUs (AMD EPYC).", "BoltzTraP2, band interpolation and search for valleys (11 atoms, 12 bands, 449 irreducible k-points): 5 s on 4 vCPUs (AMD EPYC).", "Together these used 91 vCPU-minutes."]}}